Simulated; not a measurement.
{"formula": "Rb4LiNp3O12", "space_group": "Im-3m", "property": "effective masses", "method": {"name": "r²SCAN without spin–orbit coupling or phonons, as the bare bands' conductivity masses, averaged over each edge's carriers at 300 K", "program": "The DFT code and BoltzTraP2 26.3.1"}, "notes": ["The distance to the next band is the least at one k-point, among the states within 0.1 eV of the edge.", "The moments are held in their order, which a real crystal may have lost at 300 K. Another order, even of nearly the same energy, can halve or double a heavy mass.", "Values are capped at 50 mₑ. A heavier mass is only rough, and the interpolation's noise can make it far too light.", "The calculated cell is nearly 4 copies of a smaller one. That folds the bands, so the next band can be the same one, brought from another wavevector.", "In reality an actinide's 5f bands are much changed by spin–orbit coupling and by correlation, which are left out, so the figures for any edge that is made of them are only a rough guide.", "The remaining notes are on the crystal's structure and ground state.", "A partly filled 5f shell has several states in r²SCAN, and a calculation can end in one that is up to 0.1 eV per atom above the lowest, with another gap and another ranking of the magnetic orders.", "The ground state's moments on neptunium are the spins alone, without the orbital moments that spin–orbit coupling brings. The real moments on neptunium, and their order, may be quite different, or they may vanish.", "r²SCAN puts the filled 5f levels of neptunium too high and the empty ones too low, so the real gap may be much wider than r²SCAN's, as it was by 1.5 to 2 eV in our tests of three dioxides.", "With spin–orbit coupling a gap in r²SCAN is usually too narrow, so it needn't be nearer the real one than the gap without.", "r²SCAN can choose the wrong magnetic order, or give one to a crystal that really has none."], "caution": "Some of these results are doubtful; see the notes after them.", "structure": {"cell": {"a": 8.61}, "sites": [["Rb", "8c", 0.25, 0.25, 0.25], ["Li", "2a", 0, 0, 0], ["Np", "6b", 0, 0.5, 0.5], ["O", "12d", 0.25, 0, 0.5], ["O", "12e", 0.282, 0, 0]], "relaxed_in": "r²SCAN", "starting_structure": "a calculated one from the Alexandria database"}, "values": {"electron_mass_mₑ": "over 50", "electron_density_of_states_mass_mₑ": 23, "effective_density_of_conduction_states_at_300_K_per_cm3": 2.8e+21, "distance_to_the_next_conduction_band_of_its_spin_eV": 0.47, "hole_mass_mₑ": "over 50", "hole_density_of_states_mass_mₑ": 26, "effective_density_of_valence_states_at_300_K_per_cm3": 3.3e+21, "distance_to_the_next_valence_band_of_its_spin_eV": 0.67}, "ground_state": {"method": "r²SCAN", "program": "dft", "energy_above_hull_meV_per_atom": 6, "magnetic_order": "antiferromagnetic"}, "notes_on_the_results": {"notes": ["Electrons: 190 mₑ in all directions. Their density-of-states mass, with all bands and valleys, is 23.4 mₑ. At the edge's own wavevector, the next band of its spin lies 0.62 eV higher. Among the states within 0.1 eV of the edge, that vertical distance falls to about 0.47 eV.", "Holes: 250 mₑ in all directions. Their density-of-states mass, with all bands and valleys, is 25.7 mₑ. At the edge's own wavevector, the next band of its spin lies 0.72 eV lower. Among the states within 0.1 eV of the edge, that vertical distance falls to about 0.67 eV.", "The gap of these bands, 0.53 eV, is well under HSE06's, 2.92, so their edges may be other states than the real ones, or have other shapes.", "The remaining notes are on the crystal's structure and ground state.", "A distortion to a lower symmetry shifts atoms by up to 0.06 Å, which is averaged out in the structure that is given."], "on_the_method": {"known_error": "We have no test on magnets or on bands as narrow as its electrons' and holes', whose masses depend strongly on the functional, and whose real carriers often hop as small polarons."}}, "run_times": {"this_property": ["r²SCAN single point with band energies, 4 runs (20 atoms, 108 k-points, spin-polarised): from 42 s (bands at 38 k-points) to 2.1 min (bands at 320 k-points) on 16 vCPUs (Intel Xeon), summing to 5.3 min.", "BoltzTraP2, band interpolation and Boltzmann transport (20 atoms, 4 bands, 38 irreducible k-points): 3 s on 4 vCPUs (Intel Xeon).", "Together these used 86 vCPU-minutes."]}}